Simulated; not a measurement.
{"formula": "Yb5Pt3", "space_group": "P6_3/mcm", "property": "optical response and colour of a metal", "method": {"name": "r²SCAN", "program": "dft", "known_error": "In our tests on 21 metals, its reflectance near 633 nm missed the measured one by 4 percentage points in the median, but by 19 to 28 in copper, TiN and AuAl₂, and in an earlier test by 38 in VN."}, "notes": ["The spectrum is that of independent particles, without local fields or spin–orbit coupling. The free electrons' damping isn't calculated, but taken as 0.1 eV. The transitions between bands are smeared by 0.1 eV, and their lifetimes, which would smooth peaks and dips, are left out.", "A reflectance is a flat surface's at normal incidence, and the colour is that of its mirror reflection in daylight. They and ε are means over polarisations. The film is free-standing and has that mean ε, and the sunlight is AM1.5G. The sphere is far smaller than the wavelength, and a value for a range is a mean over photon energy. The dip is the lowest clear local minimum from 390 to 750 nm, and its place is only rough.", "Correlation, which makes the electrons of a narrow f band heavier, is left out, so the real plasma energies are probably lower. r²SCAN misplaces the f levels of Yb, so the transitions from or to them are unreliable.", "The lowest plasmon is taken as the first energy at which ε₁ rises through zero with an ε₂ under 2, or under 5 if that zero is sharp. The strongest peak of energy loss can lie far higher. Over 8 eV ε₁ often grazes zero, so the plasmon can be many eV wide, and another zero could have counted. Its energy hasn't been tested against measurement.", "The remaining notes are on the crystal's structure and ground state.", "r²SCAN binds trivalent Yb too weakly, by about 0.6 eV for each Yb atom beyond its usual error, and divalent YbCl₂ by 0.4, in our tests against measurement. It also puts Yb's filled 4f levels too high, which narrows the gap of a compound of divalent Yb or closes it."], "caution": "The crystal's structure or ground state is in some doubt; see the notes after the results.", "values": {"unscreened_plasma_energy_of_free_electrons_eV": 1.77, "least_unscreened_plasma_energy_over_polarisations_eV": 1.55, "polarisation_of_plasmon_and_onset": "along c", "lowest_plasmon_eV": 11.4, "interband_onset_eV": null, "reflectance_percent": {"450 nm": 58, "550 nm": 60, "633 nm": 56, "650 nm": 56}, "permittivity_at_633_nm": {"ε1": -0.02, "ε2": 22}, "dip_in_reflectance": {"wavelength_nm": 660, "reflectance_percent": 56}, "interband_ε2": {"0.5 eV": 60, "0.75 eV": 47, "1 eV": 39, "1.25 eV": 30, "1.5 eV": 26, "2 eV": 23, "3 eV": 7.8, "5 eV": 6.6}, "plasmonic_quality_−ε1/ε2_at_633_nm": 0.0, "colour_CIELAB": {"L*": 81, "a*": -3, "b*": 2, "C*": 4}, "sunlight_absorbed_by_an_opaque_piece_percent": 42, "daylight_through_a_10_nm_film_percent": 22, "width_of_hyperbolic_range_eV": 0.0, "absorption_of_a_small_sphere_in_water_um2_per_um3": {"400 to 700 nm": 20, "700 to 1350 nm": 5.1}, "mean_interband_ε2_from_800_to_2500_nm": 39}, "structure": {"cell": {"a": 8.37, "c": 6.214}, "sites": [["Yb", "4d", "1/3", "2/3", 0], ["Yb", "6g", 0.2631, 0, 0.25], ["Pt", "6g", 0.6131, 0, 0.25]], "relaxed_in": "r²SCAN", "starting_structure": "a calculated one from the Materials Project"}, "ground_state": {"method": "r²SCAN", "program": "dft", "energy_above_hull_meV_per_atom": 3, "magnetic_order": "none", "kind_of_order_is_decided_in_this_method": false}, "notes_on_the_results": {"notes": ["The free electrons' plasma energy is 1.77 eV (1.5 across c and 2.2 along c). The plasmon is given for light polarised along c, where the crystal conducts best. That polarisation's ε₁ first rises through zero at 0.49 eV, but with an ε₂ of 69 that is too damped to count as a plasmon. The lowest zero that is sharp, or has little loss, is the plasmon at 11.40 eV.", "For light polarised along c, the ε₂ of the transitions between bands is already over 1 at 0.3 eV, the lowest energy that is looked at, so no onset is given. A clear window, in which it stays under 1 just above the plasmon, is looked for only where the plasmon lies under 5 eV.", "At 633 nm, by axis, ε is −2.3 + 21i across c and 4.5 + 25i along c.", "Between 0.5 and 5 eV, a small sphere of it in water absorbs with its most prominent peak at 3.32 eV, where its cross-section for each volume is 48 μm² per μm³ and ε is −0.94 + 6.0i for the polarisation that absorbs most. By 5 eV that cross-section has risen further, to 76. The sphere's plasmon needs ε₁ near −3.5 and a small ε₂.", "From 3.40 eV to 4.60 eV, ε₁ is negative for one polarisation and positive for another, and that is the widest of several such stretches. But to count as hyperbolic it has to be larger in size than ε₂ in both, and no such range is 0.05 eV wide. Within that stretch it comes nearest at 3.64 eV, where ε is 1.8 + 7.2i across c and −2.4 + 7.8i along c.", "The remaining notes are on the crystal's structure and ground state.", "Learned potentials relaxed some other structures of this formula and put them higher, and DFT didn't calculate them, so one may still be lower.", "The magnetic order is undecided, since the lowest states are too close to rank with confidence.", "Spin–orbit coupling takes the ground state's density of states at the Fermi level from 1.00 to 6.07 per eV per atom. So large a change may come from a sharp peak, and is then unreliable."]}, "run_times": {"this_property": ["r²SCAN single point with independent-particle optics (16 atoms, 189 k-points, 361 bands, k·p interpolation between the k-points): 5.6 min on 4 vCPUs (AMD EPYC)."]}}